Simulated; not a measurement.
{"formula": "LuCoC2", "space_group": "Amm2", "property": "relaxed structure and formation energy", "method": {"name": "r²SCAN", "program": "dft", "known_error": "On alloys and other crystals with few anions or none in our tests, it missed measured formation enthalpies by 0.05 eV per atom and volumes by 1.5% on average. Its competing phases and elements may have used any of our builds. Put on one zero, their energies agreed within 0.13 meV per atom in nine of ten, but about one magnetic run in fifty ended in another state."}, "notes": ["A learned potential took the relaxation's first steps, and DFT finished it. No distortion of lower symmetry was looked for, except any that an order of spins or orbitals brings, so the crystal may be unstable against one.", "The hull is built from a list of measured and predicted phases of these elements, in the same method. Most of those were relaxed by a learned potential and then loosely by DFT, which in a few left the potential's cell as it was.", "In our tests the cohesive energies of 22 transition metals missed by 0.4 eV per atom on average, and a compound carries its elements' errors in proportion.", "The states at the Fermi level are averaged over about 0.1 eV.", "The formation energy is relative to hcp Lu (ferromagnetic in r²SCAN, unlike the real metal; the moments lower that metal by about 25 meV per Lu atom), ferromagnetic fcc Co (lower in r²SCAN than its usual form) and graphite.", "r²SCAN puts the magnetic metals Cr, Fe and Co too low in energy beside many of their compounds, so one that has been made can seem unstable, most of all where that element is among its competing phases. In our tests, the formation energies of CoSb, Co₂P, Zr₂Co, HfCo₂, FeGe, FeSi and Cr₃Si lay about 0.1 to 0.2 eV per atom above measured ones, but those of Pt's alloys with Cr or Fe (CrPt₃, FePt, FePt₃ and Fe₃Pt) lay about as far below."], "values": {"formation_energy_eV_per_atom": -0.37, "energy_above_hull_meV_per_atom": 0, "cohesive_energy_eV_per_atom": 6.44, "band_gap_eV": 0.0, "states_at_fermi_level_per_eV_per_atom": 0.38, "unenhanced_sommerfeld_coefficient_mJ_per_K2_per_mol_of_atoms": 0.89, "density_g_per_cm3": 9.5, "volume_Å3_per_atom": 11.27, "magnetic_order": "none", "dimensions_of_bonding": 3, "is_polar": true, "nearest_neighbours_Å": {"C–C": 1.38, "Co–C": 1.9, "Lu–C": 2.57}, "neighbours": {"Lu": "8 C (4 at 2.57 and 4 at 2.59 Å) and 6 Co (2 at 2.84 and 4 at 2.89 Å)", "Co": "4 C (2 at 1.90 and 2 at 1.95 Å) and 6 Lu (2 at 2.84 and 4 at 2.89 Å)", "C": "1 C at 1.38 Å, 2 Co at 1.90 and 1.95 Å and 4 Lu (2 at 2.57 and 2 at 2.59 Å)"}, "shortest_distances_of_other_pairs_Å": {"Lu–Lu": 3.43, "Co–Co": 3.43}, "lowest_mixture_of_other_formulas": [{"formula": "Lu2CoC4", "space_group": "Ibam", "share_of_atoms": 0.875, "formation_energy_eV_per_atom": -0.365, "structure_is_by_analogy": true}, {"formula": "Co", "share_of_atoms": 0.125}], "energy_above_that_mixture_meV_per_atom": -51}, "measured": ["The measured Debye temperature is 444 K, from the low-temperature heat capacity, on a single crystal (Steiner et al., arXiv:1802.02061, 2018).", "The measured Sommerfeld coefficient is 5.9 mJ/K² per mole of formula units, from 1.7 to 7.7 K, from the heat capacity, on a single crystal (Steiner et al., arXiv:1802.02061, 2018).", "Measured: Sommerfeld coefficient 1.48 mJ/(K² mol of atoms) (from 1.7 to 7.7 K, from the heat capacity, on a single crystal)."], "structure": {"cell": {"a": 3.435, "b": 4.442, "c": 5.911}, "sites": [["Lu", "2a", 0, 0, 0], ["Co", "2b", 0.5, 0, 0.3833], ["C", "4e", 0.5, 0.1549, 0.6928]], "relaxed_in": "r²SCAN", "before_relaxation": {"source": "a calculated one from the Materials Project", "space_group": "Amm2", "cell": {"a": 3.413, "b": 4.445, "c": 5.909}, "sites": [["Lu", "2a", 0, 0, 0], ["Co", "2b", 0.5, 0, 0.3832], ["C", "4e", 0.5, 0.1548, 0.6931]]}}, "notes_on_the_results": {"notes": ["Through its 8 C, Lu shares faces with 2 Lu, edges with 4 Lu and 8 Co, and corners with 8 Lu. Through its 4 C, Co shares edges with 8 Lu, and corners with 4 Co (Co–C–Co 147°).", "Learned potentials relaxed some other structures of this formula and put them higher, and DFT didn't calculate them, so one may still be lower. The nearest are in space groups Cc and P4/nmm, and are estimated to lie about 15 and 50 meV per atom higher.", "The relaxed crystal is itself among the listed phases, one from the Materials Project, and the Materials Project or the COD lists a sample in its space group.", "No lower state came from starting with parallel or opposed spins."]}, "run_times": {"relaxation_and_ground_state": ["r²SCAN single point, 11 runs: from 6 s (4 atoms, 192 k-points, spin-polarised) to 18 s (8 atoms, 320 k-points, spin-polarised, light settings) on 4 vCPUs (AMD EPYC), summing to 2.1 min.", "r²SCAN relaxation (4 atoms, 900 k-points, 5 steps): 14 s on 4 vCPUs (AMD EPYC).", "r²SCAN relaxation (4 atoms, 4,500 k-points, 5 steps): 13 s on 16 vCPUs (AMD EPYC).", "r²SCAN single point with band energies (4 atoms, 972 k-points, bands at 726 k-points): 23 s on 4 vCPUs (AMD EPYC).", "Together these used 14 vCPU-minutes."]}}